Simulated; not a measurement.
{"formula": "RuAs2", "space_group": "Pnnm", "property": "an insulator's band gap by Slater's half-occupation idea, a semilocal stand-in for GW", "method": {"name": "the DFT-1/2 method, starting from the crystal as relaxed in r²SCAN", "program": "VASP 6.6.1; Quantum ESPRESSO 7.5 for the free atoms' tabulated potentials", "run_in": "PBEsol-1/2", "in_general": "Ferreira, Marques and Teles's method (2008) adds to PBEsol the change in an atom's potential on losing half an electron, cut off to give the widest gap. It is self-consistent, without spin–orbit coupling. Against Tran and Blaha's measured gaps (2017), ours average 0.3 eV too wide for 32 semiconductors (at worst 1.0), and too narrow for five wide-gap oxides (0.5), seven wide-gap halides (1.0), and copper(I) oxide and halides (0.9). Quantum ESPRESSO's atomic code gives that change in the potential, and VASP the levels. Our own scripts trim the change, add it to the PAW data, choose the shells and radii, and find the band edges.", "caveats": ["Its base functional and its rule for d shells were kept here partly because the alternatives overshot measured gaps further, and this crystal may have been among those compared."]}, "caution": "Some of these results are doubtful; see the notes after them.", "values": {"band_gap_in_PBEsol-1/2_in_eV": 0.54, "excess_of_the_least_direct_gap_over_the_band_gap_in_PBEsol-1/2_in_eV": 0.23}, "structure": {"cell": {"a": 5.435, "b": 6.202, "c": 3.001}, "sites": [["Ru", "2a", 0, 0, 0], ["As", "4g", 0.1708, 0.3668, 0]], "relaxed_in": "r²SCAN", "starting_structure": "a measured one from the Crystallography Open Database"}, "notes_on_the_results": {"notes": ["Band gap in PBEsol-1/2, by VASP, on the structure that r²SCAN gave: 0.54 eV, indirect, from a point near k = (0, 0.37, 0.19) to a point near k = (0, 0, 0.23). The least direct gap is 0.77 eV, at a point near k = (0, 0.25, 0.24). Here k is in the reciprocal axes of the conventional cell.", "In plain PBEsol, the valence top's projection on the atoms' orbitals is 62% As p and 24% Ru d. A quarter of an electron was taken from As 4p, since its atoms are bonded to corrected atoms and share the hole with them.", "The radii were scanned on a coarser k-mesh, where plain PBEsol gives a gap of 0.42 eV. With As 4p's potential cut off at 1.64, 1.92 and 2.24 Å, the gap is 0.57, 0.60 and 0.56 eV, against 0.42 without it, so 1.90 Å was taken, at the peak of a curve through those. With Ru 4d's potential cut off at 1.97, 2.30 and 2.69 Å, the gap is 0.54, 0.58 and 0.53 eV, against 0.60 without it, so it was left out.", "With the correction, the projection is 74% Ru d and 20% As p at the valence top, and 73% Ru d and 24% As p at the conduction bottom. Both edges have much Ru d in them. The correction lowers all of a shell's orbitals alike, so the method is unreliable for such a gap.", "Band gap in r²SCAN itself, by our DFT code in the ground state: 0.57 eV, indirect, from a point near k = (0.5, 0.5, 0.16) to a point near k = (0, 0, 0.25)."], "on_the_method": {"caveats": ["With the correction, the projection is 74% Ru d and 20% As p at the valence top, and 73% Ru d and 24% As p at the conduction bottom. Both edges have much Ru d in them. The correction lowers all of a shell's orbitals alike, so the method is unreliable for such a gap."]}}, "run_times": {"this_calculation": ["VASP, PBEsol-1/2 ground state and band-edge search, with the coarser runs that choose the correction (6 atoms, 168 k-points): 6.7 min on 16 vCPUs (AMD EPYC)."]}}